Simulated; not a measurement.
{"fragment": "CH2CHCH2", "formula": "C3H5", "covered_by": "Si*, 14 in the cell, or 13.4 a nm²", "face": "δ-Ni₂Si(100)", "about": "Part of a network of reactions for the thermal atomic layer deposition of Ni2Si on itself. The slab was cut from the crystal at rev-vdW-DF2's lattice (a = 5.016, b = 3.715, c = 7.040 Å), and is 6.9 Å thick, with its lowest 44% of atoms held and Ni outermost. In rev-vdW-DF2 it had the lowest surface energy, by only 1 to 3%, of 57 endings of 9 low-index faces that aren't polar, each in its smallest cell, at chemical potentials midway between those of the film's equilibria with its two neighbouring solids. In rev-vdW-DF2's tests of this slab with Cl, CO and an adatom, a finer k-mesh than the energies' moved an energy of adsorption by up to 0.007 eV (0.5%), a wider cell (where the site was the same) by 0.009 eV (0.7%), and more held layers by 0.07 eV (5.0%), where the percentages are of those energies' mean size. The film is taken to be this form of the crystal, though it may grow in another, or be amorphous.", "method": "Plane-wave PAW DFT in our DFT code. rev-vdW-DF2 made the structures and vibrations, from starts that learned potentials proposed, and r²SCAN+rVV10, optB88-vdW and RPBE are single points on those structures. optB88-vdW is close kin to rev-vdW-DF2, so their agreement shows little. RPBE has no dispersion, so it binds large fragments too weakly, to the slab and to each other. A star marks what is adsorbed. Energies are electronic, with no zero-point energy unless they say so. PET-MAD ran with D3 dispersion. The slab is Ni48Si24, with its lowest 32 atoms held, in a cell of 1.05 nm² by 25 Å, with a dipole correction. Its k-mesh is 2×2 shifted for structures and 3×3 for energies, which are extrapolated from a Gaussian smearing of 0.2 eV. Each energy had a search for lower electronic states. rev-vdW-DF2's also tested for a magnet, and the other methods have spin only where it found one. In a bond or a structure the slab's atoms are marked (s) and the layer's (l), and z is from the slab's highest atom under the layer alone. Atoms count as bonded within 1.22 times the sum of their covalent radii plus 0.1 Å, and hollows of different stacking aren't told apart. Wavenumbers are with the slab held still, so by the reduced mass the stretch of a bond to one of its atoms is too low, by up to about half where that atom is much the lighter. The layer is held still too, so the stretch of a heavy atom's bond to one of its light atoms can be several times too low. The layer serves as the surface. Its atoms stay near their places in the lowest arrangement found in which all touch the slab, and none of the slab's moves by over about 1.8 Å. Each energy is taken against that layer alone. Whatever the equation names is added to the whole layer. Whether such a layer would form, or last at a process's temperature, isn't tested here.", "the_layer_alone_in_rev-vdW-DF2": {"copies_by_their_bonds": {"Si to 2 Ni": 4, "Si to 3 Ni and 2 Si": 4, "Si to 2 Ni and 1 Si": 2, "Si to 3 Ni and 1 Si": 2, "Si to 1 Ni": 2}, "contacts_of_bonding_length_between_copies": {"Si–Si": 18}}, "known_errors": ["Against 9 binding energies of H, O and small molecules on Ru, Rh and Ir, derived from measurements, the mean absolute error was 0.33 eV (29% of the mean size) in rev-vdW-DF2, 0.49 (43%) in r²SCAN+rVV10, 0.33 (29%) in optB88-vdW and 0.29 (25%) in RPBE. In rev-vdW-DF2, all of them were too strong. RPBE's error is mostly that of NH₃ and two alkanes, which it binds too weakly or not at all. In rev-vdW-DF2, 7 differences between them of over 0.2 eV (0.61 on average) were 25% off, and 100% had the right sign. So rev-vdW-DF2 missed our pass mark (0.2 eV and 25%, with differences under 50% off and 85% right in sign). Trends between faces are barely tested. No measured case had a halogen, a precursor or a large ligand, or was on Mo or a compound.", "That check is of clean faces. Among spectators only two values were checked, water's binding among O on Ru and CO's barrier to burning among O on Rh (with 0.44 of a layer, against the measured 0.5), and the mean absolute error was 0.18 eV (20% of the mean size) in rev-vdW-DF2, 0.33 (37%) in r²SCAN+rVV10, 0.18 (21%) in optB88-vdW and 0.27 (30%) in RPBE. These are too few for a pass.", "A lower arrangement may exist. A fragment that is no step's reactant has seldom had such a start.", "Of 161 random states and tops on covered faces, a search twice as long from another seed found one lower by over 0.1 eV for 29 (18%), by 1.12 eV at most, and only a higher one for 25. It found one for 1 of the 2 that had none.", "In 14 random cases with no spin in the narrower cells, VASP's r²SCAN+rVV10 gave the saddles' heights over their two ends within 0.008 eV of this program's on average (1.0% of their mean size), and 0.04 eV at worst."], "search": "The learned potential PET-MAD relaxed 112 starts, and then 64 changes to the lowest. Another learned potential relaxed the lowest again, with more starts. DFT relaxed 2 of the proposed structures.", "reaction": "3 CH4(g) → CH2CHCH2* + 3.5 H2(g)", "its_energy_eV": {"covered": {"rev-vdW-DF2": 1.67, "r²SCAN+rVV10": 1.69, "optB88-vdW": 1.71, "RPBE": 2.71, "range": "1.04 eV, 53% of their mean size (0.04 eV without RPBE)", "signs": "agree"}, "clean": {"rev-vdW-DF2": 1.94, "r²SCAN+rVV10": 2.17, "optB88-vdW": 1.95, "RPBE": 2.94}}, "rise_from_the_clean_face_eV": {"rev-vdW-DF2": -0.27, "r²SCAN+rVV10": -0.48, "optB88-vdW": -0.24, "RPBE": -0.22, "range": "0.26 eV, 86% of their mean size (0.24 eV without RPBE)", "signs": "agree"}, "in_rev-vdW-DF2": {"bonded": "C to 1 Si (×3)", "bonded_on_the_clean_face": "C to 1 Ni (×3)", "bonds_to_the_slab_Å": {"C1–Si(l)": [1.92], "C4–Si(l)": [1.96], "C6–Si(l)": [1.94]}, "own_bonds_Å": {"C1–H2": 1.1, "C1–H3": 1.1, "C1–C4": 1.54, "C4–H5": 1.11, "C4–C6": 1.54, "C6–H7": 1.11, "C6–H8": 1.1}, "bader_charge_e": -1.75, "bader_charges_e": {"C1": -0.66, "H2": 0.02, "H3": 0.02, "C4": -0.55, "H5": 0.01, "C6": -0.62, "H7": 0.01, "H8": 0.01}, "work_function_eV": {"the_layer_alone": 4.92, "with_it": 4.44}, "structure_Å": "C1 0.00 0.00 2.88; H2 -1.06 -0.29 3.02; H3 0.53 -0.26 3.82; C4 0.13 1.50 2.56; H5 1.05 1.88 3.04; C6 -1.06 2.38 2.97; H7 -0.73 3.44 3.01; H8 -1.45 2.11 3.97; Si(l) 0.61 -1.06 1.41; Si(l) 0.48 1.92 0.68; Si(l) -2.51 2.29 1.68"}, "run_times": ["a search for a fragment's layers with the learned potential PET-MAD (97 atoms): 3,870 s on 16 vCPUs (AMD EPYC).", "anneals by molecular dynamics, and relaxations with a learned potential, and not DFT (86 atoms): 100 s on one shared H100.", "relaxations with a learned potential, and not DFT, 2 runs (86 to 94 atoms): 1 to 28 s each on one shared H100.", "rev-vdW-DF2 relaxation of a slab in our DFT code, 7 runs (86 to 94 atoms): 56 to 126 s each on 16 vCPUs (AMD EPYC).", "rev-vdW-DF2 single point on a slab in our DFT code, with a search for lower electronic states, 4 runs (86 to 94 atoms): 45 to 583 s each on 16 vCPUs (AMD EPYC, Intel Xeon).", "a search for a fragment's poses with the learned potential PET-MAD (94 atoms): 820 s on 16 vCPUs (AMD EPYC).", "r²SCAN+rVV10 single point on a slab in our DFT code, with a search for lower electronic states, 2 runs (86 to 94 atoms): 115 to 238 s each on 16 vCPUs (AMD EPYC, Intel Xeon).", "optB88-vdW single point on a slab in our DFT code, with a search for lower electronic states, 2 runs (86 to 94 atoms): 66 to 200 s each on 16 vCPUs (Intel Xeon).", "RPBE single point on a slab in our DFT code, with a search for lower electronic states, 2 runs (86 to 94 atoms): 58 to 70 s each on 16 vCPUs (AMD EPYC).", "rev-vdW-DF2 force constants of an adsorbate by finite differences in our DFT code, 2 runs (94 atoms): 373 to 395 s each on 16 vCPUs (AMD EPYC)."]}